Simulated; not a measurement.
{"formula": "NbFeCo", "space_group": "Imma", "property": "orbital make-up of the electronic states", "method": {"name": "r²SCAN, with Löwdin's projections of the states", "program": "our DFT code", "known_error": "In our tests on 61 crystals, our DFT code and VASP agreed within 0.05 eV on a centre and 1 point on a share nine times in ten, but another choice of orbitals often changes a share by 10 to 60% of itself, and typically moves a centre by 0.1 eV, or by 0.3 for an early metal's d and 0.7 for a metal's p."}, "notes": ["Our DFT code projects the states on free atoms' orbitals, made orthogonal by Löwdin's method, and our own script averages over energy, so counts and shares are approximate.", "A shell's centre is the mean energy of the middle 80% of its filled states, over all its element's atoms, and its marks are the means around their 10% and 90% points. Its count includes its share of the bonds, so a formally empty shell has one too.", "Energies are from the Fermi level, and states are counted down to −12 eV, or −17 for Nb 4d. A shell may have gaps between its marks, so its centre is a mean and needn't be a level. Weight in a distant band can pull a mark far out, and the centre too.", "Densities of states are of both spins, and are converged to about 5%, except beside narrow peaks and in dips. Those at the Fermi level are averaged over about 0.1 eV, so beside a steep edge they take in its tail.", "The rest of the states lies in shells that aren't named, such as most elements' outer s, or in no orbital, as between the atoms. Most metals' empty p shells aren't projected on, so their neighbours' counts and shares take in part of that weight.", "The remaining notes are on the crystal's structure and ground state.", "r²SCAN puts the magnetic metals Cr, Fe and Co too low in energy beside many of their compounds, so one that has been made can seem unstable, most of all where that element is among its competing phases.", "r²SCAN can give a metal moments that are too large, or that the real one lacks, and can choose the wrong order."], "values": {"filled_shells": {"Nb 4d": {"electrons_per_atom": 4.4, "centre_eV": -2.16, "lower_mark_eV": -4.7, "upper_mark_eV": -0.3}, "Fe 3d": {"electrons_per_atom": 6.7, "centre_eV": -2.91, "lower_mark_eV": -4.7, "upper_mark_eV": -1.0}, "Co 3d": {"electrons_per_atom": 7.7, "centre_eV": -2.73, "lower_mark_eV": -4.5, "upper_mark_eV": -1.1}}, "states_at_the_fermi_level_per_eV_per_atom": 0.82, "mean_states_per_eV_per_atom_in_ranges_from_the_fermi_level": {"−1.5 to 0 eV": 1.0, "−0.3 to 0 eV": 0.99, "0 to 0.3 eV": 1.01, "0 to 1.5 eV": 1.0}, "shares_at_the_fermi_level_percent": {"Nb 4d": 44, "Co 3d": 26, "Fe 3d": 22, "the rest": 8}, "states_at_the_fermi_level_per_eV_per_atom_of_its_element": {"Nb 4d": 1.07, "Fe 3d": 0.55, "Co 3d": 0.64}}, "structure": {"cell": {"a": 4.889, "b": 4.918, "c": 6.72}, "sites": [["Nb", "4e", 0, 0.25, 0.6291], ["Fe", "4c", 0.25, 0.25, 0.25], ["Co", "4a", 0, 0, 0]], "relaxed_in": "r²SCAN", "starting_structure": "a calculated one from the Alexandria database"}, "ground_state": {"method": "r²SCAN", "program": "our DFT code", "energy_above_hull_meV_per_atom": 93, "magnetic_order": "ferromagnetic"}, "notes_on_the_results": {"notes": ["Within 1.5 eV of the Fermi level the density of states, per eV and atom and averaged over about 0.1 eV, is highest (1.55) at −1.40 eV. Within 1.5 eV of the Fermi level it is lowest (0.65) at −0.85 eV."]}, "run_times": {"this_property": ["Our DFT code, r²SCAN single point with density of states (6 atoms, 10×10×10 k-mesh, 19×19×19 k-mesh for the density of states, spin-polarised): 61 s on 16 vCPUs (AMD EPYC)."]}}